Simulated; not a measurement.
{"formula": "Ba2ZnBi2", "space_group": "Ibam", "property": "surface energy and band edges", "of": {"face": "(0 1 0)", "termination": "Ba, with Bi at 0.32 Å beneath it as cut"}, "method": {"name": "r²SCAN+rVV10 on a slab, with HSE06 for the band edges that are marked so", "program": "dft", "known_error": "In our tests on ten faces, ionisation energies were on average 0.4 eV off in HSE06 and 0.8 in r²SCAN, and up to 1.1 and 1.7 too low (MgO), and seven faces' affinities 0.3 and 0.4 eV off on average, and up to 0.9 and 1.2; the surface energy is untested."}, "notes": ["The cut breaks 7.7 Ba–Bi (3.62 Å) bonds per nm², for the two new faces together.", "The slab is bare and stoichiometric. A learned potential (PET-OMat) chose its cut and starting positions, from which r²SCAN+rVV10 relaxed it, with its middle held. A reconstruction may have been missed.", "The remaining notes are on the crystal's structure and ground state.", "Without spin–orbit coupling, the gap in r²SCAN+rVV10 of a compound of Pb, Bi or Po can be far wider than the real one, as it is in PbTe and Bi₂Te₃.", "With spin–orbit coupling a gap in r²SCAN+rVV10 is usually too narrow, so it needn't be nearer the real one than the gap without."], "caution": "Some of these results are doubtful; see the notes after them.", "structure": {"cell": {"a": 7.299, "b": 14.372, "c": 7.096}, "sites": [["Ba", "8j", 0.207, 0.3647, 0], ["Zn", "4a", 0, 0, 0.25], ["Bi", "8j", 0.2088, 0.1129, 0]], "relaxed_in": "r²SCAN+rVV10", "starting_structure": "a measured one from the Crystallography Open Database", "slab": {"atoms": 30, "thickness_A": 21.6, "surface_cell": {"a": 7.1, "b": 7.3, "gamma": 90.0}}}, "values": {"surface_energy_J_per_m2": 0.4, "ionisation_energy_eV": 2.98, "electron_affinity_eV": 2.63, "ionisation_energy_hse06_eV": 3.02, "electron_affinity_hse06_eV": 2.47, "gap_at_face_eV": 0.36, "tensile_surface_stress_averaged_over_directions_N_per_m": 0.4, "outer_atoms_move_out_from_slab_middle_A": {"Ba": -0.06}}, "ground_state": {"method": "r²SCAN+rVV10", "program": "dft", "energy_above_hull_meV_per_atom": 0, "magnetic_order": "none"}, "notes_on_the_results": {"notes": ["The values leave out spin–orbit coupling, which takes the crystal's gap from 0.36 to 0.00 eV, and can move both band edges. If it inverts the bands, the real face may have states that cross the gap.", "The remaining notes are on the crystal's structure and ground state.", "Spin–orbit coupling takes the ground state's density of states at the Fermi level from 0.00 to 0.07 per eV per atom."]}, "run_times": {"this_property": ["The learned potential PET-OMat, first guess at the structure, which DFT may not use (10 atoms): 9 s on 4 vCPUs (AMD EPYC).", "The learned potential PET-OMat, screening and relaxations of candidate slabs, 3 runs (at most 128 atoms): from 26 s (1 face) to 3.0 min (14 faces) on 16 vCPUs (AMD EPYC), summing to 4.0 min.", "r²SCAN+rVV10 relaxation in a fixed cell, 6 runs (cell with vacuum): from 21 s (20 atoms, 16 k-points, 4 steps) to 49 s (50 atoms, 8 k-points, 4 steps) on 16 vCPUs (AMD EPYC), summing to 3.2 min.", "r²SCAN+rVV10 single point, 6 runs: from 23 s (10 atoms, 96 k-points) to 44 s (20 atoms, 16 k-points, cell with vacuum) on 4 vCPUs (AMD EPYC), summing to 2.9 min.", "r²SCAN+rVV10 single point, 6 runs (cell with vacuum): from 14 s (30 atoms, 16 k-points) to 53 s (50 atoms, 16 k-points) on 16 vCPUs (AMD EPYC), summing to 2.7 min.", "r²SCAN+rVV10 single point with band energies, 3 runs (16 k-points, cell with vacuum): from 38 s (30 atoms, bands at 16 k-points) to 1.9 min (50 atoms, bands at 15 k-points) on 16 vCPUs (AMD EPYC), summing to 3.3 min.", "r²SCAN+rVV10 single point with band energies, 2 runs (10 atoms, 48 k-points, bands at 1 k-point): 10 to 11 s each on 4 vCPUs (AMD EPYC).", "HSE06 single point with band energies (10 atoms, 48 k-points, bands at 2 k-points): 24 s on 16 vCPUs (AMD EPYC).", "HSE06 single point, 3 runs (9 k-points, cell with vacuum): from 51 s (20 atoms) to 3.1 min (30 atoms) on 16 vCPUs (AMD EPYC), summing to 4.8 min.", "Together these used 5.2 vCPU-hours.", "These runs were for 3 cuts of its faces together."]}}